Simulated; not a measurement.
{"formula": "LiMg4V3O12", "space_group": "I-42d", "property": "Bader charges", "method": {"name": "r²SCAN, with Bader's analysis of the density", "program": "our DFT code", "known_error": "In our tests on over 100 crystals, our DFT code's and VASP's mean charges of an element differed by 0.01 e in the median, and by about 0.3 e at most, in perchlorates, where our DFT code's match a calculation with all the electrons."}, "notes": ["A Bader charge is not an oxidation state: in a salt it's usually smaller, and in an alloy it also counts how the atoms share the space.", "Our own script averages the atoms' charges, and gives any maximum of the density on a bond between two like atoms of a non-metal or metalloid to those atoms.", "The remaining notes are on the crystal's structure and ground state.", "In a chromate or an alkali metal's vanadate, the gap in r²SCAN can be too wide, as four were by 15 to 23% in our tests."], "values": {"mean_charges_e": {"Li": 0.93, "Mg": 1.77, "V": 2.29, "O": -1.24}, "mean_basin_volumes_Å3": {"Li": 3.7, "Mg": 4.7, "V": 7.2, "O": 14.8}}, "structure": {"cell": {"a": 6.856, "c": 18.85}, "sites": [["Li", "4a", 0, 0, 0], ["Mg", "8c", 0, 0, 0.275], ["Mg", "8d", 0.2572, 0.25, 0.125], ["V", "4b", 0, 0, 0.5], ["V", "8d", 0.851, 0.25, 0.125], ["O", "16e", 0.0103, 0.2117, 0.1942], ["O", "16e", 0.042, 0.2284, 0.3517], ["O", "16e", 0.0524, 0.2093, 0.5455]], "relaxed_in": "r²SCAN", "starting_structure": "a measured one from the Crystallography Open Database"}, "ground_state": {"method": "r²SCAN", "program": "our DFT code", "energy_above_hull_meV_per_atom": 5, "magnetic_order": "none"}, "run_times": {"this_property": ["Our DFT code, r²SCAN single point with Bader charges (40 atoms, 100 k-points): 21 s on 16 vCPUs (AMD EPYC)."]}}